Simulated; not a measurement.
{"step": "Si–H–Si → Si–Si + H on a nearby anion, in a cell of charge +1", "site": "a vacancy of O", "place": "5.0 Å into the amorphous SiO₂ from interface 1, orthorhombic Hf₀.₅Zr₀.₅O₂(100) under amorphous SiO₂", "stack": "orthorhombic Hf₀.₅Zr₀.₅O₂(100) on amorphous SiO₂", "series": ["the reactions of one O vacancy (at O149, a vacancy of O) in a stack of orthorhombic Hf₀.₅Zr₀.₅O₂(100) on amorphous SiO₂, by the reagent", "the step Si–H–Si → Si–Si + H on a nearby anion, in a cell of charge +1, at the O vacancy of amorphous SiO₂ in a stack of orthorhombic Hf₀.₅Zr₀.₅O₂(100) on amorphous SiO₂, by its depth at interface 1, orthorhombic Hf₀.₅Zr₀.₅O₂(100) under amorphous SiO₂", "Si–H–Si → Si–Si + H on a nearby anion, in a cell of charge +1, at the vacancy that O149 leaves in a stack of orthorhombic HfO₂(100) on amorphous SiO₂, and in stacks of the same bonding, by the share of Zr among Hf and Zr"], "model": "The clean cell has 261 atoms and is 11.3 × 11.3 Å in the plane. It repeats 13 Å of orthorhombic Hf₀.₅Zr₀.₅O₂ and 13 Å of amorphous SiO₂, with no vacuum. The periodic stack has 13 Å of orthorhombic Hf₀.₅Zr₀.₅O₂(100), at its own lattice, and 13 Å of amorphous SiO₂, with two abrupt interfaces and no hydrogen. The crystal's longest axis is normal to the interfaces, so it is polarised along them, and not across them. The glass was melted and quenched between the crystal's faces, with springs to keep the crystal whole, on the learned potential NEP89, and then annealed on the learned potential PET-MAD, while a restraint kept the layers from polarising along the normal. This one was chosen from 8 that r²SCAN relaxed, by their energies, gaps, built-in fields and odd coordinations. It was made with Hf, of which Zr then replaced half, in an ordered pattern. r²SCAN aged it by keeping whichever of 252 local disturbances lowered it, and relaxed its atoms and its period. It is one model of many possible local structures.", "method": "Plane-wave PAW DFT in our DFT code, with waves that fade out about a cutoff of 510 eV and end at 561, the one k-point (¼, ¼, ¼) and 0.01 eV of Gaussian smearing. A model of springs sketched routes for this step, with its possible partners and the sides from which they meet. A learned potential followed those, and proposed 4 routes. The meta-GGA r²SCAN took a single point at each one's top, and relaxed the ends of the lowest 1, with all atoms free in a fixed lattice. It ran a climbing-image nudged elastic band of five inner images on 1 of them. The screened hybrid HSE06 then relaxed that route's ends and band again. The values in the double range-separated hybrid HISS are single points on HSE06's structures. A charge's periodic images are removed by this study's own solution of Komsa and Pasquarello's model for layered dielectrics. A band edge is the bulk's in the same functional, lined up by the potential in its layer. Every functional's start, top and end were solved with a search for lower electronic states. This is one step at one site of one model, and another mechanism can be lower. The energies have no vibrations, tunnelling or temperature.", "known_errors": "Against 10 measured activation energies of H₂'s reaction with dangling bonds and of the H's loss, with zero-point terms, HSE06 was 0.35 eV off on average (16% of their size). That missed our marks, but beat predicting no change between like cases. The others' mean misses were: HISS 0.36 eV (17%), r²SCAN 0.39 eV (18%). At the Si and Ge of a channel, its barriers counted from H₂ in the gas were on average 0.33 eV too low (21%), and its energies to free an H atom 0.48 eV too high (18%). Some of the measured barriers count from H₂ dissolved in the oxide, which could move that first error by 0.1 eV (6%) either way. Those are all in Si, SiGe, SiC or SiO₂, and no other material's, passivant's or step's energy was checked. In 162 cases drawn at random, a wider search from another seed found a top over 0.1 eV lower in r²SCAN for 11, by up to 1.05 eV (65% of its barrier). In 124 cases, VASP's r²SCAN barrier on the same structures differed by 0.01 eV on average (0.9%).", "notes": ["The two paths differ in whether O211–H262 changes, so some of the functionals' spread may come from that.", "HSE06's end relaxed to another structure than r²SCAN's, with an atom over 0.7 Å away, so their reaction energies and the barriers from there can't be compared."], "conventions": "The reaction energy is the end's less the start's. Each is this route's own local minimum, with the reactants or the products side by side, and their lowest form can lie well under it. Atoms keep their numbers in the clean stack, but for added ones and the site's own H, which follow those, and z runs across the layers. Each near atom is given in one periodic image, so a bond may cross the cell's edge. An IAO charge is an atom's charge in our DFT code's intrinsic atomic orbitals. This thin cell's gap is wider than the bulk's, so it can hold a carrier on atoms that it would leave in a thick layer.", "bonds_in_HSE06": {"broken": ["Si182–H262", "Si185–H262"], "formed": ["Si182–Si185", "O211–H262", "O226–H262"]}, "barrier_eV": {"HSE06": 1.49, "HISS": 1.69, "r²SCAN": 1.54}, "reverse_barrier_eV": {"HSE06": 0.56, "HISS": 0.62, "r²SCAN": 0.31}, "reaction_energy_eV": {"HSE06": 0.93, "HISS": 1.07, "r²SCAN": 1.23}, "agreement_of_the_functionals": "The hybrids' path and the others' join different structures, so their values can't be compared.", "paths": {"HSE06": {"distance_along_it_angstrom": [0.0, 0.63, 1.21, 1.79, 2.44, 2.96, 3.68], "uncorrected_energy_eV": [0.0, 0.04, 0.51, 1.5, 1.1, 1.06, 0.94], "lengths_angstrom": {"Si182–Si185": [3.06, 3.01, 2.85, 2.66, 2.47, 2.42, 2.41], "Si182–H262": [1.64, 1.62, 1.68, 1.96, 2.31, 2.29, 2.3], "Si185–H262": [1.69, 1.66, 1.68, 1.88, 2.25, 2.47, 2.82], "O211–H262": [2.47, 2.43, 2.26, 2.21, 2.09, 1.69, 1.33], "O226–H262": [2.54, 2.41, 1.9, 1.26, 0.99, 0.99, 1.07]}}, "r²SCAN": {"distance_along_it_angstrom": [0.0, 0.59, 1.09, 1.71, 2.26, 2.75, 3.18], "uncorrected_energy_eV": [0.0, 0.0, 0.05, 0.62, 1.54, 1.28, 1.24], "lengths_angstrom": {"Si182–Si185": [3.09, 3.06, 3.01, 2.84, 2.67, 2.51, 2.46], "Si182–H262": [1.64, 1.63, 1.62, 1.7, 1.98, 2.27, 2.35], "Si185–H262": [1.7, 1.69, 1.66, 1.69, 1.9, 2.19, 2.3], "O211–H262": [2.48, 2.48, 2.44, 2.27, 2.22, 2.15, 2.05], "O226–H262": [2.55, 2.54, 2.41, 1.86, 1.25, 1.0, 0.99]}}}, "hydrogen's_vibrations_in_r²SCAN": {"moving_atoms_with_all_others_held": ["H262"], "harmonic_modes_per_cm": {"start": [862, 1163, 1655], "top": ["999i", 1103, 1439], "end": [458, 1263, 3180]}, "zero_point_energy_to_add_eV": {"barrier": {"H": -0.071, "D": -0.05}, "reverse_barrier": {"H": -0.146, "D": -0.103}, "reaction_energy": {"H": 0.076, "D": 0.054}}}, "rates": {"about": "Estimates as (kT/h) exp(−barrier/kT), with any zero-point term above, and with no entropy or tunnelling. They are for atoms that already lie as at that end, so the supply of a reactant isn't in them. A barrier under 0.15 eV has none, nor has a path with no top between its ends, or an end that is held or that lies over a dip. The isotope ratio is from the harmonic partition functions of the modes above. An error of 0.1 eV is a factor of 18 at 125 °C, and of 6 at 400 °C.", "forward at 125 °C": {"log10_per_second": {"HSE06": -5.0, "HISS": -7.6, "r²SCAN": -5.7}, "rate_over_that_with_D_for_every_moving_H": 1.9}, "forward at 400 °C": {"log10_per_second": {"HSE06": 2.5, "HISS": 1.0, "r²SCAN": 2.1}, "rate_over_that_with_D_for_every_moving_H": 1.6}, "reverse at 125 °C": {"log10_per_second": {"HSE06": 7.7, "HISS": 6.9, "r²SCAN": 10.8}, "rate_over_that_with_D_for_every_moving_H": 4.0}, "reverse at 400 °C": {"log10_per_second": {"HSE06": 10.0, "HISS": 9.6, "r²SCAN": 11.9}, "rate_over_that_with_D_for_every_moving_H": 2.4}}, "electrons_in_HSE06": {"gap of orthorhombic Hf₀.₅Zr₀.₅O₂, eV": 5.57, "start": {"iao_charges": {"H262": -0.24, "Si182": 1.76, "Si185": 1.78, "O211": -0.91}, "localised orbitals over the valence edge of orthorhombic Hf₀.₅Zr₀.₅O₂": [{"eV": 5.36, "spin": "both", "filling": 0.0, "largest_shares": {"H262": 0.27, "Si185": 0.2, "Si182": 0.17, "O148": 0.07}}]}, "top": {"iao_charges": {"H262": 0.17, "Si182": 1.51, "Si185": 1.52, "O211": -0.93}, "localised orbitals over the valence edge of orthorhombic Hf₀.₅Zr₀.₅O₂": [{"eV": -0.69, "spin": "both", "filling": 1.0, "largest_shares": {"H262": 0.1, "Si182": 0.06, "O226": 0.06, "Si185": 0.05}}]}, "end": {"iao_charges": {"H262": 0.38, "Si182": 1.36, "Si185": 1.41, "O211": -0.87}, "localised orbitals over the valence edge of orthorhombic Hf₀.₅Zr₀.₅O₂": [{"eV": -0.33, "spin": "both", "filling": 1.0, "largest_shares": {"Si182": 0.12, "Si185": 0.1, "O209": 0.06, "O210": 0.04}}]}}, "ends_in_HSE06": {"start": [{"atom": "H262", "bonds_angstrom": {"Si182": 1.635, "Si185": 1.691}, "bond_angles_degrees": [133.6]}, {"atom": "Si182", "bonds_angstrom": {"O211": 1.564, "O148": 1.568, "O210": 1.576, "H262": 1.635}, "bond_angles_degrees": [101.0, 101.6, 110.0, 113.1, 113.3, 116.0]}, {"atom": "Si185", "bonds_angstrom": {"O224": 1.567, "O209": 1.586, "O194": 1.588, "H262": 1.691}, "bond_angles_degrees": [96.5, 99.5, 109.4, 113.8, 114.4, 119.4]}, {"atom": "O211", "bonds_angstrom": {"Si182": 1.564, "Si172": 1.625}, "bond_angles_degrees": [145.0]}], "end": [{"atom": "H262", "bonds_angstrom": {"O226": 1.065, "O211": 1.332}, "bond_angles_degrees": [170.3]}, {"atom": "Si182", "bonds_angstrom": {"O148": 1.595, "O210": 1.615, "O211": 1.659, "Si185": 2.406}, "bond_angles_degrees": [92.2, 106.9, 106.9, 108.0, 108.2, 132.1]}, {"atom": "Si185", "bonds_angstrom": {"O224": 1.596, "O209": 1.622, "O194": 1.654, "Si182": 2.406}, "bond_angles_degrees": [91.2, 106.9, 109.1, 111.0, 111.9, 124.5]}, {"atom": "O211", "bonds_angstrom": {"H262": 1.332, "Si172": 1.65, "Si182": 1.659}, "bond_angles_degrees": [99.7, 102.5, 150.3]}]}, "near_atoms_in_HSE06_angstrom": {"start": {"H262": [0.54, -1.04, 0.16], "O226": [-0.47, 1.27, -0.17], "Si185": [1.97, -0.28, -0.33], "Si182": [-0.49, -2.08, -0.57], "O211": [-1.66, -1.11, -0.96], "Si181": [0.17, 1.61, -1.61], "O194": [1.63, 0.87, -1.38], "Si155": [-1.79, 1.61, 0.7], "O224": [2.55, 0.11, 1.07], "O217": [-1.72, 0.88, 2.13], "O213": [-0.54, 0.82, -2.83], "O210": [0.36, -2.55, -1.81], "O148": [-0.86, -3.24, 0.41], "O209": [2.63, -1.56, -0.98], "O222": [-3.03, 0.98, -0.17], "Si172": [-3.15, -0.59, -0.55], "O255": [0.26, 3.19, -1.82], "O238": [-1.75, 3.2, 0.9], "Si162": [1.93, -2.41, -2.19], "Si156": [3.19, 1.2, 2.09], "O206": [-3.59, -1.45, 0.74], "O254": [1.94, -1.45, -3.45], "O215": [3.32, 2.63, 1.34], "O240": [-4.09, -1.03, -1.78], "Si173": [-0.67, -4.18, 1.73], "O228": [0.86, -4.49, 1.93], "Si166": [-5.06, -2.33, -1.97]}, "top, those over 0.1 Å from the start": {"H262": [0.0, 0.0, 0.0], "O226": [-0.45, 1.17, -0.15], "Si185": [1.83, -0.32, -0.3], "Si182": [-0.33, -1.88, -0.47], "O148": [-0.53, -3.04, 0.59], "O238": [-1.67, 3.21, 0.79], "O228": [0.88, -4.73, 2.02]}, "end, those over 0.1 Å from the start": {"H262": [-0.97, 0.25, -0.48], "O226": [-0.69, 1.26, -0.27], "Si185": [1.75, -0.45, -0.22], "Si182": [-0.17, -1.9, -0.36], "O211": [-1.51, -0.96, -0.64], "O194": [1.57, 0.87, -1.2], "Si155": [-1.97, 1.69, 0.76], "O224": [2.43, 0.0, 1.15], "O148": [-0.65, -3.13, 0.53], "O222": [-3.16, 0.94, -0.08], "Si172": [-3.12, -0.66, -0.43], "Si156": [3.12, 1.12, 2.08], "O206": [-3.58, -1.55, 0.82], "O215": [3.25, 2.56, 1.33], "O240": [-3.9, -1.15, -1.74], "O228": [0.88, -4.71, 1.99]}}, "run_times": ["r²SCAN relaxation in our DFT code (261 atoms): 148 s on 16 vCPUs (AMD EPYC).", "r²SCAN single point with a search for lower states in our DFT code (261 atoms): 239 s on 16 vCPUs (AMD EPYC).", "sketches of the reaction's routes from a model of springs: 3 s on 2 vCPUs (AMD EPYC).", "searches for saddles and their ends with a learned potential, and not DFT (261 atoms): 20 s on one shared H100.", "r²SCAN single point in our DFT code, 4 runs (261 atoms): 60 to 95 s each on 16 vCPUs (AMD EPYC, Intel Xeon 6975P-C).", "r²SCAN relaxation of a reaction's end in our DFT code, 2 runs (261 atoms): 413 to 449 s each on 16 vCPUs (Intel Xeon).", "r²SCAN elastic band in our DFT code (261 atoms): 40 s on one H100.", "r²SCAN single point with a search for lower states in our DFT code, 3 runs (261 atoms): 17 to 25 s each on one H100.", "HSE06 relaxation in our DFT code (261 atoms): 552 s on 16 vCPUs (AMD EPYC).", "HSE06 single point with a search for lower states in our DFT code (261 atoms): 51 s on one H200.", "HSE06 relaxation of a reaction's end in our DFT code (261 atoms): 1,130 s on 16 vCPUs (Intel Xeon).", "HSE06 relaxation of a reaction's end in our DFT code (261 atoms): 30 s on one H100.", "HSE06 elastic band in our DFT code (261 atoms): 5,220 s on 32 vCPUs (Intel Xeon).", "HSE06 single point with a search for lower states in our DFT code, 3 runs (261 atoms): 55 to 61 s each on one H100.", "HISS single point with a search for lower states in our DFT code, 4 runs (261 atoms): 74 to 84 s each on one H100.", "r²SCAN displacements of hydrogen in our DFT code, 3 runs (261 atoms): 276 to 475 s each on 16 vCPUs (AMD EPYC, Intel Xeon)."]}